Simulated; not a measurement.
{"formula": "Y2V2Co15", "space_group": "R-3m", "property": "electric field gradients and quadrupole couplings", "method": {"name": "r²SCAN", "program": "dft", "known_error": "In our tests on 74 crystals, none a known magnet or with a U, 83 quadrupole couplings lay typically 10% from the measured ones, but small ones can be far off, and in four salts with nearly degenerate d orbitals Fe's Mössbauer splittings were mostly 1.6 to 3 times too large."}, "notes": ["The gradients are for atoms at rest. Vzz is the tensor's principal value of largest size. A coupling is the size of eQVzz/h, for the isotope's tabulated quadrupole moment Q (Stone, IAEA, INDC(NDS)-0833, 2021). A site's number counts its element's sites in the structure's order.", "The gradients are those of the magnetic state, whose order, uneven filling of the orbitals or slight distortion can give a site a gradient or an asymmetry that the structure's symmetry forbids. Where it makes a site's atoms differ, the largest is given. An NQR line leaves out the hyperfine field of that order, which would split it.", "The remaining notes are on the crystal's structure and ground state.", "r²SCAN puts the magnetic metals Cr, Fe and Co too low in energy beside many of their compounds, so one that has been made can seem unstable, most of all where that element is among its competing phases.", "r²SCAN can give a metal moments that are too large, or that the real one lacks, and can choose the wrong order."], "caution": "Some of these results are doubtful; see the notes after them.", "structure": {"cell": {"a": 8.315, "c": 12.138}, "sites": [["Y", "6c", 0, 0, 0.347], ["V", "6c", 0, 0, 0.0928], ["Co", "9d", 0.5, 0, 0.5], ["Co", "18f", 0.2918, 0, 0], ["Co", "18h", 0.1671, 0.8329, 0.1794]], "relaxed_in": "r²SCAN", "starting_structure": "a calculated one from the Alexandria database"}, "values": {"sites": {"Y": {"Vzz_1e21_V_per_m2": 4.15, "asymmetry": 0.0}, "V": {"Vzz_1e21_V_per_m2": 0.99, "asymmetry": 0.0, "Vzz_axis": "along c (towards a neighbouring V)", "isotope": "51V", "quadrupole_coupling_size_MHz": 1.25, "highest_NQR_line_MHz": 0.267}, "Co1": {"Vzz_1e21_V_per_m2": 6.55, "asymmetry": 0.58, "isotope": "59Co", "quadrupole_coupling_size_MHz": 66.6, "highest_NQR_line_MHz": 13.8}, "Co2": {"Vzz_1e21_V_per_m2": -2.55, "asymmetry": 0.22, "isotope": "59Co", "quadrupole_coupling_size_MHz": 25.9, "highest_NQR_line_MHz": 5.52}, "Co3": {"Vzz_1e21_V_per_m2": 5.61, "asymmetry": 0.54, "isotope": "59Co", "quadrupole_coupling_size_MHz": 56.9, "highest_NQR_line_MHz": 11.8}}}, "ground_state": {"method": "r²SCAN", "program": "dft", "energy_above_hull_meV_per_atom": 21, "magnetic_order": "ferrimagnetic"}, "notes_on_the_results": {"notes": ["By Löwdin's projections, V's d orbitals hold 4.04 electrons, and dxy + dx²−y² − (dxz + dyz)/2 − dz² is −0.37, with z along the axis of Vzz. These counts move charge from anions to cations, so they compare only between sites with like neighbours, and to about 0.03 electron. A positive imbalance makes Vzz more positive, but uneven p orbitals, which aren't counted, often outweigh it.", "At Y, Co1, Co2 and Co3, a coarser mesh of k-points may change the gradient by up to a quarter, or by 0.04 × 10²¹ V/m² where it is small."]}, "run_times": {"this_property": ["r²SCAN single point with electric field gradients, 2 runs (19 atoms, spin-polarised): 40 s (400 k-points) and 68 s (864 k-points) on 16 vCPUs (AMD EPYC).", "r²SCAN single point (19 atoms, 400 k-points, spin-polarised): 69 s on 16 vCPUs (AMD EPYC).", "Together these used 47 vCPU-minutes."]}}